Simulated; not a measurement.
{"formula": "Be3Mn4Si3O12Se", "space_group": "P-43n", "property": "lattice thermal conductivity", "of": {"temperature_K": 600}, "method": {"name": "the phonons' Boltzmann equation with three-phonon, four-phonon and isotope scattering but none by spins, and wave-like tunnelling between branches, on forces from r²SCAN+U", "program": "The DFT code, phono3py 4.13 and FourPhonon 1.3, with our own scripts for the force constants", "known_error": "In our test of r²SCAN near 300 K on 44 crystals that are bonded in three dimensions, it lay typically 13% above single crystals' measured values and 50% above polycrystals', and one in ten was off by a factor of 2. None of those was a metal or a magnet, or held hydrogen."}, "notes": ["The crystal is taken as perfectly ordered, and any mixing of its elements on one kind of site, as in a solid solution, would usually lower the conductivity, and greatly if their masses differ widely.", "The conductivity is a mean over directions, for the perfect lattice as it is at 0 K, whether or not that survives to this temperature.", "The force constants were fitted to the forces in 32 randomly displaced supercells, with Born charges found by perturbation theory with PBEsol+U, on the crystal as relaxed in that, with a U of 3.9 eV on Mn.", "The strongest bonds set the cubic forces' share, which says little of a loosely held atom.", "The carriers' medians are weighted by the heat that each mode carries, and that of the free path needn't be the product of the other two. These medians follow whichever modes still carry the heat, so more scattering can raise them.", "Branches are counted from the lowest at each wavevector.", "The phonons' mesh has 125 wavevectors, and a listed mode's share of the heat is that of all its equivalent wavevectors together. The modes nearest Γ also stand for the longer waves that the mesh misses, so their shares, and those of the lowest frequencies, depend on the mesh.", "Tunnelling between branches is in the conductivity, and is left out of the shares of the heat and of the medians.", "The heat capacity and the diffusivity too are the vibrations' alone.", "Wavevectors q are in the reciprocal axes of the conventional cell.", "The remaining notes are on the crystal's structure and ground state.", "In our tests on oxides, the gap in r²SCAN with a U missed measured ones by 0.5 eV on average, and was about as often too wide as too narrow.", "r²SCAN+U can choose the wrong magnetic order, or give one to a crystal that really has none."], "structure": {"cell": {"a": 8.351}, "sites": [["Be", "6c", 0.25, 0.5, 0], ["Mn", "8e", 0.1774, 0.1774, 0.1774], ["Si", "6d", 0.25, 0, 0.5], ["O", "24i", 0.0793, 0.3578, 0.6425], ["Se", "2a", 0, 0, 0]], "relaxed_in": "r²SCAN+U (U = 1.7 eV on Mn)", "starting_structure": "a calculated one from the Materials Project"}, "values": {"conductivity_W_per_m_K": 4.9, "isotopically_pure_conductivity_W_per_m_K": 4.9, "conductivity_in_100_nm_grains_W_per_m_K": 3.1, "frequency_below_which_heat_is_carried_in_100_nm_grains_cm-1": {"50%": 65, "90%": 200}, "percent_of_heat_by_the_lowest_three_branches_in_100_nm_grains": 57, "lattice_thermal_diffusivity_mm2_per_s": 1.7, "isochoric_heat_capacity_MJ_per_m3_K": 2.86, "heat_carriers": {"median_free_path_nm": 77, "median_speed_km_per_s": 3.1, "median_lifetime_ps": 15, "percent_of_heat_capacity_that_carries_half_the_heat": 0.33}, "frequency_below_which_heat_is_carried_cm-1": {"50%": 51, "90%": 152}, "percent_of_heat_by_frequency_cm-1": {"0 to 50": 44, "50 to 75": 27, "75 to 100": 10, "100 to 125": 5, "125 to 150": 3, "150 to 175": 2, "175 to 200": 2, "200 to 225": 1, "225 to 250": 1, "over 250": 5}, "percent_of_heat_by_branch": {"1": 30, "2": 27, "3": 15, "4": 1, "5": 7, "6": 1, "7 to 138": 19}, "modes_that_carry_the_most_heat": [{"branch": 3, "at": "q = (1/5, 0, 0)", "equivalent_wavevectors": 6, "frequency_cm-1": 56, "speed_km_per_s": 6.7, "lifetime_ps": 16, "percent_of_heat": 11.4}, {"branch": 1, "at": "q = (1/5, 1/5, 0)", "equivalent_wavevectors": 12, "frequency_cm-1": 36, "speed_km_per_s": 3.1, "lifetime_ps": 40, "percent_of_heat": 9.9}, {"branch": 2, "at": "q = (1/5, 0, 0)", "equivalent_wavevectors": 6, "frequency_cm-1": 31, "speed_km_per_s": 3.7, "lifetime_ps": 47, "percent_of_heat": 9.9}, {"branch": 1, "at": "q = (1/5, 0, 0)", "equivalent_wavevectors": 6, "frequency_cm-1": 31, "speed_km_per_s": 3.7, "lifetime_ps": 47, "percent_of_heat": 9.9}, {"branch": 2, "at": "q = (1/5, 1/5, 0)", "equivalent_wavevectors": 12, "frequency_cm-1": 43, "speed_km_per_s": 3.4, "lifetime_ps": 24, "percent_of_heat": 7.3}, {"branch": 5, "at": "q = (1/5, 1/5, 0)", "equivalent_wavevectors": 12, "frequency_cm-1": 79, "speed_km_per_s": 5.5, "lifetime_ps": 8.8, "percent_of_heat": 6.8}, {"branch": 2, "at": "q = (1/5, 1/5, 1/5)", "equivalent_wavevectors": 8, "frequency_cm-1": 47, "speed_km_per_s": 3.1, "lifetime_ps": 25, "percent_of_heat": 3.7}, {"branch": 1, "at": "q = (1/5, 1/5, 1/5)", "equivalent_wavevectors": 8, "frequency_cm-1": 47, "speed_km_per_s": 3.1, "lifetime_ps": 25, "percent_of_heat": 3.7}], "heat_capacity_weighted_anharmonic_linewidth_percent_of_frequency": 2.6, "cubic_forces_at_classical_thermal_displacements_percent_of_harmonic": 21, "four_phonon_percent_of_heat_carrying_phonons_scattering": 10, "tunnelling_percent_of_conductivity": 15}, "ground_state": {"method": "r²SCAN+U", "program": "dft", "energy_above_hull_meV_per_atom": 0, "magnetic_order": "antiferromagnetic"}, "notes_on_the_results": {"notes": ["The forces are those of the antiferromagnetic state that was calculated, at 0 K. Its spins then have less symmetry than the crystal, so the fit averages the force constants over their domains, and misses the harmonic forces by 0.2%. Heat that the spins carry is left out, and so is their scattering of phonons. That scattering would lower the lattice's part, above all where the spins are disordered. In our test at 300 K, MnF₂, MnO and MnTe, and NiO and Fe₂O₃ with a U, came out at 0.7 to 1.4 times their measured conductivities, but Cr₂O₃ at 3.4 times.", "The conductivity would be 10% higher without four-phonon scattering, and unchanged in the relaxation-time approximation.", "Our own correction for the longest sound waves, which phono3py's mesh samples poorly, gives 19% of the conductivity.", "The grains' walls are taken to scatter every phonon. The conductivity in grains includes 0.75 W/(m K) of tunnelling, which was calculated again with the walls' scattering added to the modes' widths.", "Tunnelling isn't calculated again for the mean values without four-phonon scattering and with one isotope of each element, but is held at 0.75 W/(m K).", "By the fitted force constants, the lowest optical mode at Γ is 76 cm⁻¹, with 48% of its kinetic energy on Se and 45% on Mn; and the lowest mode of the waves that double the cell, at M, is 65 cm⁻¹, with 40% of its kinetic energy on Se, 39% on Mn and 15% on O. A mode can be low because its atoms are heavy, so these shares needn't show which atom is held most loosely.", "A separate calculation of its harmonic spectrum, by frozen waves, found no imaginary mode at its own wavevectors."]}, "run_times": {"this_property": ["Drawing of randomly displaced supercells: 3 s on 4 vCPUs (AMD EPYC).", "r²SCAN+U single point, 36 runs (spin-polarised): from 17 s (138 atoms, 1 k-point) to 2.1 min (230 atoms, 4 k-points) on 16 vCPUs (AMD EPYC), summing to 28 min.", "PBEsol+U single point, 2 runs (46 atoms, spin-polarised): 19 s (3×3×3 k-mesh) and 44 s (5×5×5 k-mesh) on 16 vCPUs (AMD EPYC).", "PBEsol+U relaxation (46 atoms, 3×3×3 k-mesh, spin-polarised, 5 steps): 33 s on 16 vCPUs (AMD EPYC).", "PBEsol+U single point with band energies, 2 runs (46 atoms, 5×5×5 k-mesh, spin-polarised): 78 s (bands at 31 k-points) and 99 s (bands at 71 k-points) on 16 vCPUs (AMD EPYC).", "PBEsol+U DFPT permittivity and Born charges with their ground state (46 atoms, 3×3×3 k-mesh, further k-points of its own for the field's response, spin-polarised): 2.1 min on 16 vCPUs (AMD EPYC).", "phono3py and FourPhonon, phonon Boltzmann transport with three-phonon scattering and randomly sampled four-phonon processes, after a fit of force constants to given forces (46 atoms, 125 three-phonon q-points): 3.4 min on 16 vCPUs (AMD EPYC).", "Together these used 10 vCPU-hours."]}}